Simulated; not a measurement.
{"formula": "Y3InO6", "space_group": "R-3", "property": "large polarons", "method": {"name": "r²SCAN, by Fröhlich's model and Feynman's solution of it, from the band masses, the Born charges and the vibrations at Γ", "program": "dft", "known_error": "In our tests on six simple semiconductors and halides, the electrons' coupling lay within 20% of the value that follows from measurements in five (listed by Devreese, arXiv:cond-mat/0004497) and was half of it in CuCl (whose measured phonon we took from memory), and holes, edges of d or f bands and compounds of Pb, Bi or Po weren't tested."}, "notes": ["Spin–orbit coupling is left out. Where an edge is made of the levels of In, other than s levels, it can change that carrier's mass severalfold, and the other values change with the mass.", "Masses are in electron masses, at the polar phonons' energy from each band edge, and α is the Fröhlich coupling. The model leaves out short-range forces, which can trap a carrier whatever its α.", "Here k is in the reciprocal vectors of the cell that is given.", "The remaining notes are on the crystal's structure and ground state.", "The gap in r²SCAN is typically 20 to 30% too narrow, by our tests."], "caution": "Some of these results are doubtful; see the notes after them.", "structure": {"cell": {"a": 9.52, "c": 11.063}, "sites": [["Y", "18f", 0.0407, 0.2665, 0.2065], ["In", "3a", 0, 0, 0], ["In", "3b", 0, 0, 0.5], ["O", "18f", 0.0267, 0.2136, 0.4028], ["O", "18f", 0.028, 0.1872, 0.8752]], "relaxed_in": "r²SCAN", "starting_structure": "a calculated one from the Alexandria database"}, "values": {"electron_frohlich_coupling": 1.67, "electron_polaron_binding_meV": 124, "electron_polaron_mass_m_e": 0.64, "hole_frohlich_coupling": null, "hole_polaron_binding_meV": null, "hole_polaron_mass_m_e": null, "mean_longitudinal_polar_phonon_meV": 73}, "ground_state": {"method": "r²SCAN", "program": "dft", "energy_above_hull_meV_per_atom": 9, "magnetic_order": "none"}, "notes_on_the_results": {"notes": ["ε∞ is 3.80 and ε₀ is 11.6, and 1/ε∞ − 1/ε₀, as a mean over directions, is 0.177. The longitudinal polar modes that screen most lie at about 73 meV.", "Electrons, at Γ: the conductivity mass is 0.47, and α uses ⟨√m⟩² = 0.47. Summed over the polar modes, α is 1.67, and with a mean phonon of 73 meV the length √(ħ/2mω) is 10.5 Å. The polaron is bound by 124 meV, and its mass is 0.64.", "Holes, at the zone-boundary point k = (0.5, 0.5, 0): the conductivity mass is 3.1, and α uses ⟨√m⟩² = 5.3. Summed over the polar modes, α is 5.60, and with a mean phonon of 73 meV the length √(ħ/2mω) is 3.1 Å. The polaron is bound by 450 meV, and its mass is 200. With the band's anisotropy, the coupling is taken to add to the polaron's mass as α = 9.09 would in a round band. By direction and band, the masses run from about 1.3 to 150 or more, so one mass stands for them only roughly. The polaron's binding and mass are unsure, since so strongly coupled a carrier may well trap itself and hop, which a large polaron's model doesn't describe. None of these numbers for the holes counts as a value, since in r²SCAN another valley at a point near k = (0.2, 0.8, 0.27), or a flat stretch of the band, lies within 0.05 eV of their edge, and the model leaves that out.", "The remaining notes are on the crystal's structure and ground state.", "Learned potentials relaxed some other structures of this formula and put them higher, and DFT didn't calculate them, so one may still be lower."]}, "run_times": {"this_property": ["r²SCAN DFPT Γ-point phonons, permittivity and Born charges with their ground state (20 atoms, 32 k-points, further k-points of its own for the field's response): 24 s on 16 vCPUs (AMD EPYC).", "r²SCAN single point with band energies, 2 runs (20 atoms, 32 k-points): 9 s (bands at 77 k-points) and 15 s (bands at 189 k-points) on 16 vCPUs (AMD EPYC).", "r²SCAN single point with band energies, 2 runs (20 atoms, 32 k-points, bands at 19 k-points): 10 to 12 s each on 4 vCPUs (AMD EPYC).", "Together these used 14 vCPU-minutes."]}}